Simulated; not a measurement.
{"formula": "Ga7AlAs8", "space_group": "F-43m", "property": "a dopant's or impurity's charge states, levels and formation energy", "of": {"defect": "Sb on Al's site"}, "series": ["Guests on Al's site in Ga7AlAs8 (F-43m)", "Sb on Al's site in different crystals"], "results": {"r²SCAN": {"method": {"name": "r²SCAN supercell at one k-point, searched from several starting structures in PBEsol, corrected for its size, and set against HSE06's band edges, with the energies of the states that are stable or nearly so from a larger supercell of 128 atoms at four k-points", "program": "VASP 6.6.1 for the supercells and the alignment of the band edges, and our DFT code for the host's permittivities, gap in HSE06 and competing phases, with our own scripts for the search, the relaxations and the size correction", "known_error": "As it's run here, against 16 measured levels of s and p elements on a site (12 in Si or Ge), this method was 0.09 eV off on average, or 7% of the gap (34% at worst), where guessing mid-gap is 31% off. That passed our mark. It gave no value for 2 more. The tests of the method as it's run here weren't blind: the calculation, and our rules for which values count, were refined after results on those cases had been seen, though nothing was fitted to them. Formation energies were checked only for 8 interstitial 3d metals in Si, and were 0.43 eV (16%) from measured ones on average, and mostly too low.", "formation_energies": "They are VASP's, all shifted by under 0.01 eV, which is our DFT code's difference from it on single points at a charge of +1, each with its own elements. That is because VASP's PAW files here are lighter."}, "values": {"host_band_gap_in_HSE06_eV": 1.48, "stable_charges": [2, 1, 0], "further_charges_may_be_stable": true, "transition_levels": [{"charges": "+2/+1", "above_valence_band_eV": 0.73, "below_conduction_band_eV": 0.75}, {"charges": "+1/0", "above_valence_band_eV": 1.22, "below_conduction_band_eV": 0.26}], "formation_energy_with_fermi_level_at_valence_band_top_eV": {"+2": 0.15, "+1": 0.89, "0": 2.11}, "formation_energy_with_fermi_level_in_mid_gap_eV": 1.63, "growth_for_these_energies": {"favours_the_defect": "most", "chemical_potentials_from_elements_at_0_K_eV": {"Sb": 0.0, "Al": -1.25}, "in_equilibrium_with": ["elemental As", "elemental Sb", "solid AlAs from the Materials Project"]}, "unpaired_electrons": {"+2": 0, "+1": 1, "0": 0}, "capture_of_a_carrier": {"check_of_the_relaxation_energy": {"method": "r²SCAN in VASP, on its own structures, corrected for each cell's size", "in_the_first_supercell_at_one_k_point_eV": 0.2, "in_128_atoms_with_four_k_points_eV": 0.17}, "charge_before": 2, "captures": "electron", "zero_phonon_line_eV": 0.75, "relaxation_energy_eV": 0.2, "mean_phonon_energy_meV": 21, "huang_rhys_factor": 9.2, "classical_barrier_to_nonradiative_capture_eV": 0.39, "emission_peak_if_radiative_eV": 0.55, "emission_width_at_300_K_eV": 0.24}}, "bader_charges": {"method": "Bader's partition of r²SCAN's density in our DFT code, on VASP's structures and spins, in units of e. They are usually much smaller than formal charges.", "by_the_cell's_charge": {"+2": {"guest": 0.58, "atom_that_it_replaces": 2.1, "nearest_neighbours": [{"element": "As", "count": 4, "mean_charge": -0.59, "in_the_perfect_crystal": -1.11}]}, "+1": {"guest": 0.58, "atom_that_it_replaces": 2.1, "nearest_neighbours": [{"element": "As", "count": 4, "mean_charge": -0.66, "in_the_perfect_crystal": -1.11}]}, "0": {"guest": 0.58, "atom_that_it_replaces": 2.1, "nearest_neighbours": [{"element": "As", "count": 4, "mean_charge": -0.72, "in_the_perfect_crystal": -1.11}]}}}, "second_code": {"method": "Our DFT code repeated the stable states in r²SCAN as single points on VASP's structures and spins, with its own PAW files and its own energies of the elements. It then searched each for a lower electronic state, with the spin free and the atoms held. The structures, the band edges, any change in a larger supercell and any hydrogen-like estimate are taken from the first calculation, so those aren't checked.", "levels_above_valence_band": {"(+2/+1)": {"VASP_eV": 0.73, "dft_eV": 0.75, "difference_as_percent_of_the_gap": 1.0}, "(+1/0)": {"VASP_eV": 1.22, "dft_eV": 1.22, "difference_as_percent_of_the_gap": 0.3}}, "formation_energy_from_the_elements_in_mid_gap": {"VASP_eV": 2.88, "dft_eV": 2.88, "difference_as_percent": -0.1}, "search_by_charge": {"+2": "It found no state more than 0.05 eV lower.", "+1": "It found no state more than 0.05 eV lower.", "0": "It found no state more than 0.05 eV lower."}}, "g0w0": {"method": "Our DFT code ran G₀W₀ from r²SCAN, without spin–orbit coupling, on the host's own cell, with a k-mesh of 2×2×2, and on the defect's closed shells, with the supercell's 64 sites and one k-point. A closed shell's quasiparticle gives the level with the atoms held, and our own code corrects that for the cell's size, taking its charge as a point. VASP's energy of the relaxation that follows is added where an electron leaves, and subtracted where one arrives. A level that takes several electrons at once is the mean of its steps. These levels weren't converged in the cell's size or checked against measurements, and a d or f level can depend strongly on the functional from which G₀W₀ starts.", "host's_gap_eV": 1.55, "levels": {"(+2/+1)": {"r²SCAN's_level_as_percent_of_HSE06's_gap": 49, "G₀W₀'s_level_above_its_valence_band_eV": 0.85, "as_percent_of_its_gap": 55, "steps": [{"from_charge": 2, "to_charge": 1, "G₀W₀'s_level_with_the_atoms_held_eV": 1.0, "r²SCAN's_relaxation_energy_eV": 0.2, "change_in_a_larger_supercell_eV": 0.04}]}, "(+1/0)": {"r²SCAN's_level_as_percent_of_HSE06's_gap": 82, "G₀W₀'s_level_above_its_valence_band_eV": 1.27, "as_percent_of_its_gap": 82, "steps": [{"from_charge": 0, "to_charge": 1, "G₀W₀'s_level_with_the_atoms_held_eV": 0.7, "r²SCAN's_relaxation_energy_eV": 0.34, "change_in_a_larger_supercell_eV": 0.22}]}}}}, "HSE06": {"method": {"name": "HSE06 supercell at one k-point, with the atoms relaxed from where r²SCAN left them after a search in PBEsol, and corrected for its size, with r²SCAN's changes of energy in a larger supercell of 128 atoms at four k-points", "program": "Our DFT code, after the semilocal runs in VASP 6.6.1, with our own scripts for the search, the relaxations and the size correction", "known_error": "As it's run here, against 18 measured levels of s and p elements on a site (13 in Si or Ge), this method was 0.08 eV off on average, or 9% of the gap (36% at worst), and mostly too high, where guessing mid-gap is 32% off. That passed our mark. The tests of the method as it's run here weren't blind: the calculation, and our rules for which values count, were refined after results on those cases had been seen, though nothing was fitted to them."}, "values": {"host_band_gap_eV": 1.48, "stable_charges": [2, 1, 0], "further_charges_may_be_stable": true, "transition_levels": [{"charges": "+2/+1", "above_valence_band_eV": 0.86, "below_conduction_band_eV": 0.62}, {"charges": "+1/0", "above_valence_band_eV": 1.26, "below_conduction_band_eV": 0.23}], "capture_of_a_carrier": {"check_of_the_relaxation_energy": {"method": "r²SCAN in VASP, on its own structures, corrected for each cell's size", "in_the_first_supercell_at_one_k_point_eV": 0.19, "in_128_atoms_with_four_k_points_eV": 0.2}, "charge_before": 1, "captures": "hole", "zero_phonon_line_eV": 0.86, "relaxation_energy_eV": 0.22, "mean_phonon_energy_meV": 23, "huang_rhys_factor": 9.5, "classical_barrier_to_nonradiative_capture_eV": 0.46, "emission_peak_if_radiative_eV": 0.64, "emission_width_at_300_K_eV": 0.26}}}, "DD-RSH-CAM": {"method": {"name": "DD-RSH-CAM supercell at one k-point, with the atoms relaxed from where r²SCAN left them after a search in PBEsol, and corrected for its size, with r²SCAN's changes of energy in a larger supercell of 128 atoms at four k-points", "program": "Our DFT code, after the semilocal runs in VASP 6.6.1, with our own scripts for the search, the relaxations and the size correction", "known_error": "As it's run here, against 16 measured levels of s and p elements on a site (13 in Si or Ge), this method was 0.10 eV off on average, or 10% of the gap (42% at worst), and mostly too high, where guessing mid-gap is 31% off. That passed our mark. It gave no value for 2 more. The tests of the method as it's run here weren't blind: the calculation, and our rules for which values count, were refined after results on those cases had been seen, though nothing was fitted to them."}, "values": {"host_band_gap_eV": 1.71, "stable_charges": [2, 1, 0], "further_charges_may_be_stable": true, "transition_levels": [{"charges": "+2/+1", "above_valence_band_eV": 0.89, "below_conduction_band_eV": 0.82}, {"charges": "+1/0", "above_valence_band_eV": 1.25, "below_conduction_band_eV": 0.46}]}}}, "formation_energy_from_the_elements_in_mid_gap": {"about": "The guest comes from its element at 0 K, and any atom that it replaces returns to its own, so no compound limits their chemical potentials. The Fermi level is in the middle of HSE06's gap, and each method has its own lowest charge there. The elements have r²SCAN's structures and magnetic orders in each method, but for weak moments and moves worth under 0.05 eV, and any change that r²SCAN found in a larger supercell is added in each. Unless it's noted otherwise, the r²SCAN and rev-vdW-DF2 values are VASP's, shifted by our DFT code's difference from it on single points in r²SCAN. The HSE06 value comes from the same code and supercells as its levels, with no dispersion forces. The rev-vdW-DF2 value comes from single points in VASP on r²SCAN's structures and spins, at each charge within 0.5 eV of the lowest in r²SCAN. HSE06's and rev-vdW-DF2's formation energies haven't been checked against measurements. The charge in mid-gap is +1 in r²SCAN, +2 in HSE06, +1 in rev-vdW-DF2.", "r²SCAN": {"program": "VASP, shifted towards our DFT code", "charge": 1, "energy_eV": 2.88}, "HSE06": {"program": "our DFT code", "charge": 2, "energy_eV": 2.79, "by_charge_with_fermi_level_at_valence_band_top_eV": {"+2": 1.3, "+1": 2.16, "0": 3.42}}, "rev-vdW-DF2": {"program": "VASP, shifted towards our DFT code", "charge": 1, "energy_eV": 2.72}, "agreement": {"on_the_sign": "they agree", "spread_eV": 0.16, "spread_as_percent_of_the_mean_size": 6}}, "explaining_quantities": {"about": "These are for the first supercell, and the charges that came out stable, except those whose energy is only an estimate. Each functional relaxes from the last one's structure, and stops once it's predicted to gain under 8 meV more (16 in r²SCAN, after its first step), so distances may be a few hundredths of an Å off its own minimum, or still the last one's. One k-point can split bonds that should be equal, by as much as 6% for a soft centre in a narrow gap, and so a splitting of that size doesn't show a real distortion. A guest's move off its site may be false too. Orbitals are Kohn–Sham ones at the supercell's one k-point, which misses the band edges, and count from that functional's own valence-band top with no correction for the cell's charge, so they aren't transition levels. The nearest atoms needn't all be bonded.", "host_band_edges_on_r²SCAN's_structure_with_the_mean_potentials_aligned": {"r²SCAN": {"valence_band_top_eV": 0.0, "conduction_band_bottom_eV": 1.06}, "HSE06": {"valence_band_top_eV": -0.17, "conduction_band_bottom_eV": 1.31}}, "host_static_permittivity_in_r²SCAN_principal_values": [13.1, 13.1, 13.1], "r²SCAN": {"moments_and_shares": "within VASP's atomic spheres", "nearest_atoms_of_the_replaced_atom_Å": {"As": [2.45, 2.45, 2.45, 2.45]}, "by_charge": {"+2": {"no_atom_moved_in_this_functional": true, "nearest_atoms_Å": {"As": [2.62, 2.62, 2.62, 2.62]}, "guest_off_its_site_Å": 0.04, "largest_move_of_a_host_atom_Å": 0.21, "the_cell's_moment_μB": 0, "highest_filled_orbital": {"eV": -0.29, "percent_on_the_guest": 0}, "lowest_empty_orbital": {"eV": 0.95, "percent_on_the_guest": 20}}, "+1": {"no_atom_moved_in_this_functional": true, "nearest_atoms_Å": {"As": [2.66, 2.66, 2.67, 2.67]}, "guest_off_its_site_Å": 0.09, "largest_move_of_a_host_atom_Å": 0.24, "the_cell's_moment_μB": 1, "moment_on_the_guest_μB": 0.09, "highest_filled_orbital": {"eV": 0.69, "percent_on_the_guest": 20}, "lowest_empty_orbital": {"eV": 1.12, "percent_on_the_guest": 18}}, "0": {"nearest_atoms_Å": {"As": [2.69, 2.69, 2.69, 2.77]}, "guest_off_its_site_Å": 0.5, "largest_move_of_a_host_atom_Å": 0.36, "the_cell's_moment_μB": 0, "highest_filled_orbital": {"eV": 0.62, "percent_on_the_guest": 20}, "lowest_empty_orbital": {"eV": 1.56, "percent_on_the_guest": 1}}}}, "HSE06": {"moments_and_shares": "Hirshfeld's and Voronoi's, in our DFT code", "nearest_atoms_of_the_replaced_atom_Å": {"As": [2.45, 2.45, 2.45, 2.45]}, "by_charge": {"+2": {"nearest_atoms_Å": {"As": [2.59, 2.59, 2.59, 2.6]}, "guest_off_its_site_Å": 0.03, "largest_move_of_a_host_atom_Å": 0.17, "the_cell's_moment_μB": 0, "highest_filled_orbital": {"eV": -0.32, "percent_on_the_guest": 0}, "lowest_empty_orbital": {"eV": 1.41, "percent_on_the_guest": 13}}, "+1": {"no_atom_moved_in_this_functional": true, "nearest_atoms_Å": {"As": [2.66, 2.66, 2.67, 2.67]}, "guest_off_its_site_Å": 0.09, "largest_move_of_a_host_atom_Å": 0.24, "the_cell's_moment_μB": 1, "moment_on_the_guest_μB": 0.12, "highest_filled_orbital": {"eV": 0.82, "percent_on_the_guest": 15}, "lowest_empty_orbital": {"eV": 1.49, "percent_on_the_guest": 13}}, "0": {"nearest_atoms_Å": {"As": [2.67, 2.67, 2.67, 2.73]}, "guest_off_its_site_Å": 0.5, "largest_move_of_a_host_atom_Å": 0.34, "the_cell's_moment_μB": 0, "highest_filled_orbital": {"eV": 0.7, "percent_on_the_guest": 16}, "lowest_empty_orbital": {"eV": 1.97, "percent_on_the_guest": 2}}}}, "DD-RSH-CAM": {"moments_and_shares": "Hirshfeld's and Voronoi's, in our DFT code", "nearest_atoms_of_the_replaced_atom_Å": {"As": [2.44, 2.44, 2.44, 2.44]}, "by_charge": {"+2": {"nearest_atoms_Å": {"As": [2.59, 2.6, 2.59, 2.6]}, "guest_off_its_site_Å": 0.03, "largest_move_of_a_host_atom_Å": 0.18, "the_cell's_moment_μB": 0, "highest_filled_orbital": {"eV": -0.32, "percent_on_the_guest": 0}, "lowest_empty_orbital": {"eV": 1.47, "percent_on_the_guest": 13}}, "+1": {"no_atom_moved_in_this_functional": true, "nearest_atoms_Å": {"As": [2.65, 2.66, 2.66, 2.66]}, "guest_off_its_site_Å": 0.09, "largest_move_of_a_host_atom_Å": 0.24, "the_cell's_moment_μB": 1, "moment_on_the_guest_μB": 0.13, "highest_filled_orbital": {"eV": 0.83, "percent_on_the_guest": 15}, "lowest_empty_orbital": {"eV": 1.55, "percent_on_the_guest": 13}}, "0": {"nearest_atoms_Å": {"As": [2.67, 2.67, 2.67, 2.73]}, "guest_off_its_site_Å": 0.53, "largest_move_of_a_host_atom_Å": 0.36, "the_cell's_moment_μB": 0, "highest_filled_orbital": {"eV": 0.66, "percent_on_the_guest": 17}, "lowest_empty_orbital": {"eV": 2.08, "percent_on_the_guest": 3}}}}}, "structure": {"host": {"relaxed_in": "r²SCAN", "relaxed_by": "our DFT code", "cell": {"a": 11.34}, "sites": [["Ga", "4a", 0, 0, 0], ["Ga", "24g", 0.0002, 0.25, 0.25], ["Al", "4b", 0.5, 0.5, 0.5], ["As", "16e", 0.3751, 0.3751, 0.3751], ["As", "16e", 0.875, 0.875, 0.875]], "starting_structure": "an ordered model of a disordered alloy, made by putting other elements into a structure from the Materials Project or the Crystallography Open Database and relaxing it with the learned potential PET-OMat"}, "defect_in_r²SCAN": {"supercell_vectors_Å": [[0.0, 11.34, 0.0], [-11.34, 0.0, 0.0], [0.0, 0.0, 11.34]], "the_16_nearest_atoms_from_the_guest_by_charge_Å": {"+2": [["As", -1.53, -1.53, -1.47], ["As", -1.53, 1.47, 1.53], ["As", 1.51, 1.51, -1.51], ["As", 1.47, -1.53, 1.53], ["Ga", -2.89, 0.03, -2.85], ["Ga", 2.87, -0.06, -2.87], ["Ga", -0.06, 2.87, -2.87], ["Ga", 2.87, 2.87, 0.06], ["Ga", -2.89, 2.85, -0.03], ["Ga", 0.03, 2.85, 2.89], ["Ga", 2.85, 0.03, 2.89], ["Ga", 2.85, -2.89, -0.03], ["Ga", 0.03, -2.89, -2.86], ["Ga", -2.9, -2.9, 0.08], ["Ga", -0.08, -2.9, 2.9], ["Ga", -2.9, -0.08, 2.9]], "+1": [["As", 1.53, 1.53, -1.53], ["As", -1.48, -1.48, -1.65], ["As", 1.65, -1.48, 1.48], ["As", -1.48, 1.65, 1.48], ["Ga", 0.05, -2.81, 2.81], ["Ga", -2.81, -2.81, -0.05], ["Ga", -2.81, 0.05, 2.81], ["Ga", 2.95, 0.09, 2.83], ["Ga", 0.09, -2.83, -2.95], ["Ga", 2.95, -2.83, -0.09], ["Ga", -2.83, 0.09, -2.95], ["Ga", 0.09, 2.96, 2.83], ["Ga", -2.83, 2.96, -0.09], ["Ga", 2.91, 0.02, -2.91], ["Ga", 2.91, 2.91, -0.02], ["Ga", 0.02, 2.92, -2.91]], "0": [["As", -1.26, -1.25, -2.02], ["As", 2.02, -1.26, 1.25], ["As", -1.25, 2.02, 1.25], ["As", 1.6, 1.6, -1.6], ["Ga", -2.55, 0.37, 2.55], ["Ga", 0.37, -2.55, 2.55], ["Ga", -2.55, -2.55, -0.37], ["Ga", 3.24, 0.32, 2.61], ["Ga", 0.32, -2.6, -3.24], ["Ga", 3.24, -2.61, -0.32], ["Ga", -2.61, 0.32, -3.24], ["Ga", 0.32, 3.24, 2.61], ["Ga", -2.61, 3.24, -0.32], ["As", -1.09, -1.09, 3.9], ["As", -1.09, -3.9, 1.09], ["As", -3.9, -1.09, 1.09]]}}}, "notes": {"on all the methods": ["Charges from +2 to 0 were calculated, in a supercell of 64 atoms whose images lie 11.3 Å apart. There, at one mean-value k-point, away from Γ, VASP relaxed 33 defect structures with PBEsol, and then, with r²SCAN, the best at each charge that the defect held. A relaxation stops, often at its first step in the second functional, once it is predicted to gain under 4 meV more in the first or 8 meV in the second (16 after its first step), and that gain is counted. One that runs out of steps may have up to 50 meV left. The size correction (after Kumagai and Oba) uses a static permittivity of 13.1. Of the structures in PBEsol, 20 began from random distortions, at charges of +2, +1 and 0. Where PBEsol left other forms near the best there, the lowest few were relaxed in r²SCAN too. Last, three in PBEsol began from the best structure of a nearby charge. That stage found no clearly lower state that is counted. Since the first supercell's size can decide between close structures, one more of them, at a charge of 0, was relaxed in r²SCAN in a larger one too. No clearly lower state came of that.", "No run was made at a negative charge, since the search stops where PBEsol shows no level of the defect's own for more electrons, so such a state isn't ruled out.", "Only the nearest neighbours are listed, so longer bonds may be left out.", "Every value leaves out spin–orbit coupling, which in r²SCAN narrows the host's gap by 0.10 eV (10%).", "The host was relaxed with its symmetry kept. On a coarser k-mesh that both codes took, VASP's gap with the supercell's PAW files differs from our DFT code's in HSE06 by −0.015 eV (−1.0%), and in DD-RSH-CAM by −0.066 eV (−3.8%). The conduction-band bottom is set by our DFT code's gap, so depths below it from VASP's cells would change by as much against VASP's own.", "DD-RSH-CAM's share of exact exchange comes from the electronic permittivity in r²SCAN, and wasn't made self-consistent. Fitted to the screening in the random-phase approximation on r²SCAN's bands, its inverse range is 1.20 Å⁻¹.", "The search can still miss a lower structure. In 91 settled defects of a random sample, twelve further random starting structures at each charge that they held lowered the least energy at some Fermi level by over 0.1 eV in 11, in r²SCAN's first supercell. The median of those falls was 0.4 eV (17% of the gap), and the largest 1.9 eV. Counting unstable charges too, 27 of 424 states fell by over 0.1 eV. This record's values include no such further random structures.", "To scale any error here, 0.1 eV is 6.7% of this crystal's gap in HSE06. The tests and other runs of ours that the methods' notes cite mostly used earlier builds of the programs."], "on r²SCAN": ["Aligned by the mean electrostatic potential, HSE06's valence-band top lies 0.17 eV below r²SCAN's, and its conduction-band bottom 0.25 eV above r²SCAN's, whose gap is 1.06 eV with the supercell's settings. Unless it is said below, a deep level stays put while those edges move, so its depth changes by that edge's shift.", "With r²SCAN, VASP also relaxed the states that are stable or nearly so in a larger supercell, of 128 atoms whose images lie 16.0 Å apart, and corrected them likewise. That changed their energies by 0.00 eV at +2, +0.04 eV at +1 and +0.27 eV at 0. In that cell they and the perfect crystal were last relaxed with four k-points in place of one, which by itself changed their energies by up to 0.07 eV. The results include those changes, while the structures and the relaxation that follows a capture are the first cell's. Any other charge takes the change of the nearest one that was repeated. Counting from the valence-band top, the first cell alone gave (+2/+1) at 0.69 eV; (+1/0) at 1.00 eV. A still larger cell might move (+1/0) by up to as much again, either way.", "At a charge of +2, it has 4 As at 2.62 Å, where Al had 4 As at 2.45 Å. At a charge of +1, with one unpaired electron and 76% of the atoms' spin on three As and one Sb, it has 4 As at 2.66 Å, where Al had 4 As at 2.45 Å. At a charge of 0, it has 4 As at 2.69 to 2.77 Å, where Al had 4 As at 2.45 Å, and lies 0.5 Å off the site.", "These energies put the crystal 2 meV per atom above its competing phases of other formulas, which is within the functional's error, so it is taken as level with them, which narrows the chemical potentials' range or fixes them.", "At a charge of +2 the defect can capture an electron from the conduction-band bottom, which frees 0.75 eV. The atoms then move, by 2.9 amu^½ Å in mass-weighted distance, and give 0.20 eV to phonons, so the emission peaks at 0.55 eV. Of that relaxation, 0.02 eV is the correction for the cell's size, mostly for the ions' polarisation beyond it. The motion and its forces are only those within the cell. By the forces that set off that motion, the phonons' mean energy is 21 meV, and so the Huang–Rhys factor is 9.2. That makes the band 0.15 eV wide at half its height in the cold, and 0.24 eV at 300 K. The two states' parabolas cross 0.39 eV up, which is the classical barrier to capture without light. Any error in HSE06's gap passes into these energies. Stiff modes rule the phonons' mean energy, so the Huang–Rhys factor is a lower bound. In our tests of an earlier version of this method in GaN, emission peaks were 0.15 to 0.9 eV too low, or 4 to 26% of its gap.", "These further numbers aren't settled. At a charge of +1 the search for a trapped electron found one that is bound by 0.71 eV, but only 20% of it lies on its leading atom. The distortion that traps the electron costs 0.22 eV, so that its light would peak at 0.56 eV.", "The chemical potentials rest on energies at 0 K in r²SCAN, by our DFT code, of the elements, the host and any competing phases, each relaxed within its symmetry and searched for lower magnetic states in small cells. Those phases were picked from lists of known and predicted crystals by earlier calculations and learned potentials' estimates, so one may have been missed. Unmeasured cells that seem to be only the host with a little of the guest weren't counted."], "on HSE06": ["Our DFT code then relaxed the perfect cell and three of the defect's structures in HSE06, on the same lattice. The perfect cell's atoms hardly moved. The valence-band top and the gap of 1.48 eV are HSE06's by our DFT code for the crystal's own cell, whose atoms were relaxed likewise, but on a k-mesh and with its symmetry kept. That hardly changed the gap.", "At each structure's end our DFT code searched for a lower electronic state, with the net spin free. The atoms were held in that search, so it can miss a state that is lower only once they have moved. For the states that count it found none more than 0.03 eV lower.", "With r²SCAN, VASP also relaxed the states that are stable or nearly so in a larger supercell, of 128 atoms whose images lie 16.0 Å apart, and corrected them likewise. That changed their energies by 0.00 eV at +2, +0.04 eV at +1 and +0.27 eV at 0. In that cell they and the perfect crystal were last relaxed with four k-points in place of one, which by itself changed their energies by up to 0.07 eV. HSE06 wasn't run in that cell, and its energies at those charges are given the same changes. A still larger cell might move a level by up to as much again, either way. Any other charge takes the change of the nearest one that was repeated.", "As the Fermi level rises through the gap, the defect's charge goes from +2 to +1, then 0. (+2/+1) lies 0.86 eV above the valence-band top and 0.62 eV below the conduction-band bottom. (+1/0) lies 1.26 eV above the valence-band top and 0.23 eV below the conduction-band bottom. No negative state was found to be stable in the gap.", "Counting from the valence-band top, the study from r²SCAN's energies, in the same gap, has (+2/+1) at 0.73 eV; (+1/0) at 1.22 eV.", "At a charge of +2, it has 4 As at 2.59 Å, where Al had 4 As at 2.45 Å. At a charge of +1, with one unpaired electron and 61% of the atoms' spin on three As and one Sb, it has 4 As at 2.66 Å, where Al had 4 As at 2.45 Å. At a charge of 0, it has 4 As at 2.67 to 2.73 Å, where Al had 4 As at 2.45 Å, and lies 0.5 Å off the site.", "The defect's own relaxation in HSE06 gained 0.01 eV at +2, 0.00 eV at +1 and 0.01 eV at 0.", "At a charge of +1 the defect can capture a hole from the valence-band top, which frees 0.86 eV. The atoms then move, by 2.8 amu^½ Å in mass-weighted distance, and give 0.22 eV to phonons, so the emission peaks at 0.64 eV. By the forces that set off that motion, the phonons' mean energy is 23 meV, and so the Huang–Rhys factor is 9.5. That makes the band 0.17 eV wide at half its height in the cold, and 0.26 eV at 300 K. The two states' parabolas cross 0.46 eV up, which is the classical barrier to capture without light. Any error in HSE06's gap passes into these energies. Stiff modes rule the phonons' mean energy, so the Huang–Rhys factor is a lower bound. This hybrid's light, as it's calculated here, wasn't checked against measurement."], "on DD-RSH-CAM": ["Our DFT code then relaxed the perfect cell and three of the defect's structures in DD-RSH-CAM, on the same lattice. The perfect cell's atoms moved by up to 0.01 Å, which gained 0.00 eV, and the defect's structures were given the same moves beforehand. The valence-band top and the gap of 1.71 eV are DD-RSH-CAM's by our DFT code for the crystal's own cell, whose atoms were relaxed likewise, but on a k-mesh and with its symmetry kept. That hardly changed the gap. DD-RSH-CAM's share of exact exchange falls from 100% at short range to 9% at long range, which is the inverse of the crystal's electronic permittivity, and is half way between at 0.4 Å.", "At each structure's end our DFT code searched for a lower electronic state, with the net spin free. The atoms were held in that search, so it can miss a state that is lower only once they have moved. For the states that count it found none more than 0.03 eV lower.", "With r²SCAN, VASP also relaxed the states that are stable or nearly so in a larger supercell, of 128 atoms whose images lie 16.0 Å apart, and corrected them likewise. That changed their energies by 0.00 eV at +2, +0.04 eV at +1 and +0.27 eV at 0. In that cell they and the perfect crystal were last relaxed with four k-points in place of one, which by itself changed their energies by up to 0.07 eV. DD-RSH-CAM wasn't run in that cell, and its energies at those charges are given the same changes. A still larger cell might move a level by up to as much again, either way. Any other charge takes the change of the nearest one that was repeated.", "As the Fermi level rises through the gap, the defect's charge goes from +2 to +1, then 0. (+2/+1) lies 0.89 eV above the valence-band top and 0.82 eV below the conduction-band bottom. (+1/0) lies 1.25 eV above the valence-band top and 0.46 eV below the conduction-band bottom. No negative state was found to be stable in the gap.", "Counting from the valence-band top, the study from r²SCAN's energies, in HSE06's gap of 1.5 eV, has (+2/+1) at 0.73 eV; (+1/0) at 1.22 eV. That puts (+2/+1) 0.75 eV and (+1/0) 0.26 eV below HSE06's conduction-band bottom.", "At a charge of +2, it has 4 As at 2.60 Å, where Al had 4 As at 2.44 Å. At a charge of +1, with one unpaired electron and 61% of the atoms' spin on three As and one Sb, it has 4 As at 2.65 Å, where Al had 4 As at 2.44 Å. At a charge of 0, it has 4 As at 2.67 to 2.73 Å, where Al had 4 As at 2.44 Å, and lies 0.5 Å off the site.", "The defect's own relaxation in DD-RSH-CAM gained 0.00 eV at +2, 0.00 eV at +1 and 0.01 eV at 0.", "At a charge of +1 the defect can capture a hole from the valence-band top, which frees 0.89 eV. The atoms then move, by 2.7 amu^½ Å in mass-weighted distance, and give 0.21 eV to phonons, so the emission peaks at 0.68 eV. By the forces that set off that motion, the phonons' mean energy is 23 meV, and so the Huang–Rhys factor is 9.0. That makes the band 0.17 eV wide at half its height in the cold, and 0.25 eV at 300 K. The two states' parabolas cross 0.54 eV up, which is the classical barrier to capture without light. Any error in DD-RSH-CAM's gap passes into these energies. Stiff modes rule the phonons' mean energy, so the Huang–Rhys factor is a lower bound. This hybrid's light, as it's calculated here, wasn't checked against measurement."]}, "run_times": ["HSE06 single point, with a search for lower states, in our DFT code, 2 runs (64 atoms): 93 to 180 s each on 8 vCPUs (AMD EPYC).", "HSE06 relaxation, with a search for lower states, in our DFT code, 4 runs (64 atoms): 117 to 766 s each on 8 vCPUs (AMD EPYC, Intel Xeon).", "HSE06 band edges of the host in our DFT code, 2 runs (16 atoms): 17 to 40 s each on 16 vCPUs (AMD EPYC, Intel Xeon).", "HSE06 relaxation of the host's own cell in our DFT code (16 atoms): 37 s on 16 vCPUs (Intel Xeon).", "DD-RSH-CAM single point, with a search for lower states, in our DFT code, 2 runs (64 atoms): 152 to 259 s each on 8 vCPUs (AMD EPYC).", "DD-RSH-CAM relaxation, with a search for lower states, in our DFT code, 4 runs (64 atoms): 169 to 1,011 s each on 8 vCPUs (AMD EPYC, Intel Xeon).", "DD-RSH-CAM band edges of the host in our DFT code (16 atoms): 20 s on 16 vCPUs (AMD EPYC).", "DD-RSH-CAM relaxation of the host's own cell in our DFT code (16 atoms): 61 s on 8 vCPUs (AMD EPYC).", "DD-RSH-CAM band edges of the host in our DFT code (16 atoms): 48 s on 8 vCPUs (AMD EPYC).", "HSE06 single point of a reference in our DFT code, 2 runs (1 to 2 atoms): 11 to 18 s each on 8 vCPUs (AMD EPYC).", "r²SCAN single point, with a search for lower states, in our DFT code, 4 runs (64 atoms): 52 to 106 s each on 8 vCPUs (AMD EPYC, Intel Xeon).", "r²SCAN single point of a reference in our DFT code, 2 runs (1 to 2 atoms): 2 to 5 s each on 8 vCPUs (AMD EPYC).", "G₀W₀ of the host in our DFT code (16 atoms): 36 s on 16 vCPUs (Intel Xeon).", "G₀W₀ of a doped supercell in our DFT code, 2 runs (64 atoms): 94 s each on 16 vCPUs (AMD EPYC, Intel Xeon)."]}